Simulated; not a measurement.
{"property": "core-level binding energies and their shifts (XPS)", "surface": "amorphous Si₃N₄ with 4.3 NH₂ and 4.3 NH per nm²", "species": "SiMe3(NMe2) ((dimethylamino)trimethylsilane), adsorbed whole. No atom of it is within bonding distance of the surface. It accepts 1 hydrogen bond.", "structure_from": "r²SCAN+rVV10 in our DFT code relaxed it, after a search with a learned potential. It's the lowest structure found in which the adsorbate stays whole, and its reactions, which may lead lower, weren't searched for. In that functional it lies at -0.71 eV from the clean slab and the free adsorbate.", "series": ["Core levels after adsorption of trimethylsilyl compounds, Me3SiX, on amorphous Si₃N₄ with 4.3 NH₂ and 4.3 NH per nm², changing the group X", "Core levels after adsorption of SiMe3(NMe2) on NHx-ended silicon nitride, changing its form and face"], "slab": "The slab was cut from a glass that learned NEP potentials quenched from the melt, and that r²SCAN+rVV10 relaxed to zero stress. Its lower part is held, and the cut bonds there are capped with H. The learned PET-MAD-S 1.6 annealed both the glass and the slab's top, and r²SCAN+rVV10 then chose among several forms. Here its cell has 32 Si, 47 N, 43 H and 5 C in all, on 1.16 nm², which makes 0.86 of the added species per nm². This is one patch of 1.2 nm² of one glass, whose sites differ from each other and from other patches'. Its top has tetrahedra that share an edge, which may be unusually reactive. The clean face is metastable, as a rearranged form of a slab of 105 atoms lies about 2.9 eV lower in r²SCAN+rVV10.", "definition": "A binding energy is the energy that takes one electron out of that atom's core shell, with the other electrons relaxed and the nuclei held, as in the main line of an X-ray photoelectron spectrum (XPS). It counts from the clean face's vacuum level, with the substrate's own lines held where they are on the clean face, as spectra are aligned in practice. A measured spectrum counts from the sample's Fermi level, and so lies several eV lower, so it's the distances between the lines here, the substrate's included, that compare with one. A shift is this line less the other, so that a positive one is a higher binding energy. Its initial-state part is the change in the depth of the shell's Kohn–Sham level without a hole, and its final-state part is the rest, which is negative where the hole is better screened. Satellites, multiplets and vibrations are left out.", "method": "Plane-wave PAW DFT in VASP 6.6.1, in r²SCAN, HSE06 and PBEsol, all on that one structure, with a cutoff of 450 eV, real-space projectors, Gaussian smearing of 0.05 eV, the Γ point, and the Coulomb kernel cut off across the vacuum. The PAW files are Si_GW, N_GW, H and C. Each energy is the difference of two self-consistent total energies, with and without the hole (ΔSCF). The hole is spherical and has no spin, and the rest of the core is frozen. The runs have no spin. The electron leaves the slab. Our own classical correction turns the thin slab, with a hole in every cell, into a thick solid with one hole. It treats the hole as a charge in a layered dielectric (after Komsa and Pasquarello, Phys. Rev. Lett. 110, 095505, 2013), whose permittivity is the slab's own answer to a field in r²SCAN. With a hole the bands' fillings are held, with few or no empty bands, so VASP's warnings of too few bands and of their order are expected. The energy is minimised until a step gains under 3 meV, or for at most 16 steps (twice, if those still gain over 30), in PBEsol from the ground state's orbitals, and then in each other functional from the last one's. That aims at the state which grows out of the ground state, though where the hole pulls an empty level down, electrons can drift into it. Charges are Bader's, from critic2, and count the hole's own. They're only a rough guide to a shift, since a hole makes its atom's basin swell, and the border between two atoms of one element moves easily. So a species' gain of Bader electrons overstates what the hole draws from the slab, most of all where its atom is bonded to the surface. A bond here is a distance within about 0.4 Å of the sum of two covalent radii.", "scale": "The calculation gives only differences, so each functional is made to match one measured line of each element, which no shift depends on: Si 2p3/2 at 107.1 eV in SiH4 gas (our estimate from the 107.3 eV that Ozaki et al., 2016 give for Si 2p, which we take for the doublet's centre); N 1s at 405.52 eV in NH3 gas (as given by Jana and Herbert, 2023); C 1s at 290.84 eV in CH4 gas (as given by Wang and Chong, 2025).", "known_errors": "Our lab check was on OH, water and small molecules on oxides, half of them on TiO₂. r²SCAN missed 14 measured shifts between two lines of one element in one sample by 0.30 eV on average, or 11% of their mean size (HSE06 by 0.31 eV and PBEsol by 0.29 eV), and by 1.1 at most, and had the right sign in 14 of the 14 of 0.2 eV or more. It missed 4 distances between lines of unlike elements by 0.34 eV on average, or 0.16% (HSE06 by 0.26 eV and PBEsol by 0.53 eV), and by 0.5 at most. That met our own marks. It had no case like this one, with such a species on this sort of substrate, so these values' errors may be larger. On the molecules by which we chose the PAW files, r²SCAN's shifts differed on average from those of all-electron PySCF, whose whole core relaxes, by 0.18 eV for Si (7%; 6 molecules; 0.11 eV in the final-state part alone), 0.04 eV for N (1%; 8 molecules; 0.02 eV in the final-state part alone) and 0.05 eV for C (1%; 10 molecules; 0.03 eV in the final-state part alone). In tests on a few insulators and semiconductors, a line moved by 0.03 eV on average and 0.16 at most with the holes twice as far apart, at the same coverage (21 holes, in PBEsol); by 0.03 eV on average and 0.10 at most with a thicker slab (9 holes, in PBEsol); by 0.01 eV on average and 0.08 at most with a finer k-mesh (15 holes, in PBEsol); by 0.03 eV on average and 0.13 at most with a cutoff of 600 eV and exact projectors (9 holes, in r²SCAN). Between our thin slabs of one compound, the distance of the substrate's own lines from each other varies by up to about 0.4 eV (0.7 in SrTiO₃). No shift of a surface species from a free molecule was checked against measurements, and such a one also has the error of the face's vacuum level. The lines are for this coverage, and include the field of the species in the other cells. In three PBEsol tests outside metals, a quarter of the coverage moved a line by 0.14 to 0.37 eV, or 14 to 27% of the species' change to the vacuum level. A line also depends on its structure: bonds 0.02 Å shorter moved one molecule's Hf 4f by 0.22 eV.", "substrate": {"about": "Its own lines are of a hole on one atom near the clean slab's middle, which is only 5 Å under its outermost atoms, moved by their initial-state shifts to the mean of that element's atoms there.", "binding_energy_eV": {"Si 2p3/2": {"r²SCAN": 105.23, "HSE06": 105.27, "PBEsol": 105.11}, "N 1s": {"r²SCAN": 401.02, "HSE06": 401.07, "PBEsol": 401.17}}, "standard_deviation_of_those_atoms'_levels_in_r²SCAN_eV": {"Si": 0.29, "N": 0.36}, "electronic_permittivity_in_the_slab's_middle_in_r²SCAN": 4.1, "change_of_the_vacuum_level_from_the_clean_face's_in_r²SCAN_eV": -0.19}, "lines": [{"line": "Si 2p3/2", "atom": "Si1", "which_is": "Si in SiMe3(NMe2) (which has no bond to the surface), bonded to N and 3 C", "atoms_like_it_with_itself": 1, "bond_lengths_ang": {"N": [1.75], "C": [1.86, 1.87, 1.87]}, "height_over_the_clean_face's_outermost_heavy_atom_ang": 2.2, "binding_energy_eV": {"r²SCAN": 105.26, "HSE06": 105.28, "PBEsol": 105.22}, "shifts": [{"from": "the substrate's own line", "eV": {"r²SCAN": 0.02, "HSE06": 0.01, "PBEsol": 0.11}, "initial-state_part_in_r²SCAN_eV": -0.5, "final-state_part_in_r²SCAN_eV": 0.52}, {"from": "free SiMe3(NMe2)'s Si bonded to N and 3 C", "eV": {"r²SCAN": -0.6, "HSE06": -0.6, "PBEsol": -0.64}, "initial-state_part_in_r²SCAN_eV": 0.27, "final-state_part_in_r²SCAN_eV": -0.87}], "in_r²SCAN": {"bader_charge_without_and_with_the_hole_e": [2.86, 2.1], "species'_gain_of_bader_electrons_with_the_hole": 0.06, "correction_for_the_hole's_images_already_included_eV": 2.99}}, {"line": "N 1s", "atom": "N2", "which_is": "N in SiMe3(NMe2) (which has no bond to the surface), bonded to 2 C and Si", "atoms_like_it_with_itself": 1, "bond_lengths_ang": {"C": [1.46, 1.46], "Si": [1.75]}, "hydrogen_bonds": ["accepted from N, 2.11 Å from the H"], "height_over_the_clean_face's_outermost_heavy_atom_ang": 1.5, "binding_energy_eV": {"r²SCAN": 403.18, "HSE06": 403.23, "PBEsol": 403.3}, "shifts": [{"from": "the substrate's own line", "eV": {"r²SCAN": 2.16, "HSE06": 2.15, "PBEsol": 2.14}, "initial-state_part_in_r²SCAN_eV": 1.47, "final-state_part_in_r²SCAN_eV": 0.69}, {"from": "free SiMe3(NMe2)'s N bonded to 2 C and Si", "eV": {"r²SCAN": -0.56, "HSE06": -0.54, "PBEsol": -0.59}, "initial-state_part_in_r²SCAN_eV": 0.44, "final-state_part_in_r²SCAN_eV": -1.0}], "in_r²SCAN": {"bader_charge_without_and_with_the_hole_e": [-1.52, -1.32], "species'_gain_of_bader_electrons_with_the_hole": 0.07, "correction_for_the_hole's_images_already_included_eV": 2.92}}, {"line": "C 1s", "atom": "C3", "which_is": "C in SiMe3(NMe2) (which has no bond to the surface), bonded to 3 H and N", "atoms_like_it_with_itself": 2, "bond_lengths_ang": {"H": [1.09, 1.1, 1.1], "N": [1.46]}, "height_over_the_clean_face's_outermost_heavy_atom_ang": 1.2, "binding_energy_eV": {"r²SCAN": 290.21, "HSE06": 290.24, "PBEsol": 290.14}, "shifts": [{"from": "free SiMe3(NMe2)'s C bonded to 3 H and N", "eV": {"r²SCAN": -0.95, "HSE06": -0.93, "PBEsol": -1.01}, "initial-state_part_in_r²SCAN_eV": 0.14, "final-state_part_in_r²SCAN_eV": -1.09}], "in_r²SCAN": {"bader_charge_without_and_with_the_hole_e": [0.31, -0.75], "species'_gain_of_bader_electrons_with_the_hole": 0.07, "range_of_the_like_atoms'_initial-state_shifts_from_this_one_eV": [0.0, 0.14], "correction_for_the_hole's_images_already_included_eV": 2.84}}, {"line": "C 1s", "atom": "C4", "which_is": "C in SiMe3(NMe2) (which has no bond to the surface), bonded to 3 H and Si", "atoms_like_it_with_itself": 3, "bond_lengths_ang": {"H": [1.09, 1.09, 1.09], "Si": [1.87]}, "height_over_the_clean_face's_outermost_heavy_atom_ang": 1.9, "binding_energy_eV": {"r²SCAN": 288.91, "HSE06": 288.95, "PBEsol": 288.92}, "shifts": [{"from": "free SiMe3(NMe2)'s C bonded to 3 H and Si", "eV": {"r²SCAN": -0.76, "HSE06": -0.75, "PBEsol": -0.82}, "initial-state_part_in_r²SCAN_eV": 0.17, "final-state_part_in_r²SCAN_eV": -0.93}], "in_r²SCAN": {"bader_charge_without_and_with_the_hole_e": [-0.74, -1.39], "species'_gain_of_bader_electrons_with_the_hole": 0.05, "correction_for_the_hole's_images_already_included_eV": 2.95}}], "agreement_of_the_functionals": {"shifts_whose_sign_they_agree_on": 5, "shifts_whose_sign_they_disagree_on": 0, "other_shifts_within_0.1_eV_of_zero_in_one_or_more": 1, "their_mean_span": "0.06 eV, or 7% of the shifts' mean size"}, "clean_face's_top_atoms'_binding_energies_in_r²SCAN_eV": ["N bonded to 2 H and Si, 1.0 Å deep: 402.50", "Si bonded to 4 N, 2.6 Å deep: 105.38", "N bonded to H and 2 Si, 2.2 Å deep: 401.38", "N bonded to 3 Si, 3.2 Å deep: 400.43", "N bonded to 3 Si, 3.0 Å deep: 401.13"], "structure": {"about": "In Å, with z along the outward normal. The atoms with lines are numbered, and the rest of the species and the slab's nearest atoms follow.", "cell_ang": [[10.728, 0.0, 0.0], [0.593, 10.854, 0.0], [0.0, 0.0, 24.0]], "atoms": ["Si1 0.00 0.00 0.00", "N2 -1.60 0.06 -0.71", "C3 -2.21 1.37 -0.95", "C4 0.74 -1.69 -0.31", "H 0.82 -1.89 -1.38", "H 1.75 -1.72 0.11", "H 0.17 -2.50 0.14", "C 1.06 1.30 -0.80", "H 2.09 1.18 -0.42", "H 0.73 2.32 -0.56", "H 1.11 1.19 -1.89", "C -0.08 0.31 1.85", "H -0.51 1.28 2.07", "H 0.92 0.28 2.29", "H -0.68 -0.45 2.35", "C -2.59 -0.87 -0.18", "H -2.14 -1.85 0.00", "H -3.40 -1.01 -0.90", "H -3.04 -0.52 0.76", "H -1.49 2.06 -1.38", "H -2.62 1.82 -0.03", "H -3.04 1.27 -1.66", "H -1.38 -1.27 -2.33", "H 2.86 2.68 -1.83", "H -0.72 1.15 -3.34", "H -2.99 -0.41 -3.46", "H 0.64 3.79 -2.62", "H -7.55 -1.35 -2.39", "N -1.70 4.18 -3.16", "H -2.60 4.24 -2.71", "H -1.68 -2.89 -2.57", "N -0.52 1.74 -4.13", "N -1.50 -2.01 -3.02", "N -7.64 -0.69 -3.14", "N 3.63 3.21 -2.20", "N -3.21 -0.22 -4.43", "H -1.02 4.87 -2.88", "N -5.55 1.32 -3.70", "H 4.40 3.14 -1.54", "Si -1.45 3.13 -4.49", "Si -4.12 1.20 -4.77", "N 0.44 -0.64 -4.64", "H 0.14 -4.18 -3.78", "Si -0.59 -2.01 -4.48", "H 1.95 4.76 -2.60", "N 1.10 4.55 -3.12"]}, "run_times": ["the ground state of a slab in VASP, in PBEsol and then r²SCAN and then HSE06, with its answer to a field (127 atoms): 614 s on 16 vCPUs (Intel Xeon).", "a core hole of a slab in VASP, in PBEsol and then r²SCAN and then HSE06, 4 runs (127 atoms): 394 to 837 s each on 16 vCPUs (AMD EPYC, Intel Xeon)."]}